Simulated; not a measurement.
{"formula": "NbCrP", "space_group": "P-62m", "property": "altermagnetism and spin splitting", "method": {"name": "r²SCAN", "program": "dft", "known_error": "Its classing of a given order agreed with a second analysis for all 137 antiferromagnets in our tests, so it is as sure as the calculated order and structure."}, "notes": ["The remaining notes are on the crystal's structure and ground state.", "r²SCAN puts the magnetic metals Cr, Fe and Co too low in energy beside many of their compounds, so one that has been made can seem unstable, most of all where that element is among its competing phases.", "r²SCAN can give a metal moments that are too large, or that the real one lacks, and can choose the wrong order."], "caution": "The crystal's structure or ground state is in some doubt; see the notes after the results.", "values": {"is_altermagnet": false, "largest_spin_moment_within_a_sphere_μB": 2.01}, "structure": {"cell": {"a": 6.364, "c": 3.507}, "sites": [["Nb", "3f", 0.4113, 0, 0], ["Cr", "3g", 0.7542, 0, 0.5], ["P", "1a", 0, 0, 0], ["P", "2d", "1/3", "2/3", 0.5]], "relaxed_in": "r²SCAN", "starting_structure": "a calculated one from the Open Quantum Materials Database"}, "ground_state": {"method": "r²SCAN", "program": "dft", "energy_above_hull_meV_per_atom": 25, "magnetic_order": "antiferromagnetic"}, "notes_on_the_results": {"notes": ["In the calculated order, spins are opposed in 2/3 of the Cr–Cr pairs at 2.71 Å and in none at 3.51 Å. The real crystal's pattern can be another.", "It isn't an altermagnet, since a translation takes one spin's atoms to the other's, which makes the two spins' bands the same at every k-point. None of the orders that were searched is one.", "The remaining notes are on the crystal's structure and ground state.", "The crystal lies 25 meV per atom above another structure of this formula, one from the Materials Project in space group Pnma.", "A non-collinear magnetic order, of which none was calculated, is likely to be lower.", "In its magnetic order, a distortion strains the crystal by up to 0.3% and shifts atoms by up to 0.03 Å, which is averaged out in the structure that is given."]}}